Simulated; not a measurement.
{"formula": "Li3Mo(PO4)2", "space_group": "C2/m", "property": "relaxed structure and formation energy", "method": {"name": "r²SCAN+U (U = 2.7 eV on Mo)", "program": "dft", "known_error": "On oxides and halides with a U in our tests, it missed measured formation enthalpies by 0.03 eV per atom and volumes by 1% on average. Its competing phases and elements may have used any of our builds. Put on one zero, their energies agreed within 0.13 meV per atom in nine of ten, but about one magnetic run in fifty ended in another state."}, "notes": ["A learned potential took the relaxation's first steps, and DFT finished it. No distortion of lower symmetry was looked for, except any that an order of spins or orbitals brings, so the crystal may be unstable against one.", "The hull is built from a list of measured and predicted phases of these elements, in the same method. Most of those were relaxed by a learned potential and then loosely by DFT, which in a few left the potential's cell as it was.", "The energies of the metals with a U, and of O₂, F₂ and Cl₂, each have a shift that is fitted to measured formation enthalpies.", "A label such as Li1 counts that element's sites, in the structure's order.", "The formation energy is relative to bcc Li, Mo's fitted energy, black P (measured enthalpies usually start from red P or else from white P, which lies higher) and O₂'s fitted energy.", "Its gap is called direct or indirect in the zone of the magnetic cell, which is twice as large as the crystal's primitive cell and folds its bands.", "The gap in r²SCAN+U may be too narrow, but a U on Mo or W can also open a gap in a crystal that is really a metal.", "r²SCAN+U can choose the wrong magnetic order, or give one to a crystal that really has none."], "caution": "Some of these results are doubtful; see the notes after them.", "structure": {"cell": {"a": 8.315, "b": 5.509, "c": 6.153, "beta": 90.15}, "sites": [["Li", "2a", 0, 0, 0], ["Li", "4i", 0.3327, 0, 0.2198], ["Mo", "2c", 0, 0, 0.5], ["P", "4i", 0.3517, 0, 0.7382], ["O", "4i", 0.2425, 0, 0.9327], ["O", "4i", 0.2546, 0, 0.5242], ["O", "8j", 0.0325, 0.2761, 0.2585]], "relaxed_in": "r²SCAN+U (U = 2.7 eV on Mo)", "before_relaxation": {"source": "a calculated one from the Alexandria database", "space_group": "C2/m", "cell": {"a": 8.444, "b": 5.574, "c": 6.262, "beta": 90.16}, "sites": [["Li", "2a", 0, 0, 0], ["Li", "4i", 0.3336, 0, 0.219], ["Mo", "2c", 0, 0, 0.5], ["P", "4i", 0.351, 0, 0.7375], ["O", "4i", 0.2428, 0, 0.9305], ["O", "4i", 0.2546, 0, 0.5255], ["O", "8j", 0.0338, 0.2767, 0.2587]]}}, "values": {"formation_energy_eV_per_atom": -2.512, "energy_above_hull_meV_per_atom": 11, "band_gap_eV": 4.46, "gap_is_direct": false, "least_direct_gap_eV": 4.51, "density_g_per_cm3": 3.61, "volume_Å3_per_atom": 10.07, "magnetic_order": "antiferromagnetic", "kind_of_order_is_decided_in_this_method": true, "net_moment_μB_per_formula_unit": 0.0, "dimensions_of_bonding": 3, "is_polar": false, "nearest_neighbours_Å": {"P–O": 1.5, "Li–O": 1.92, "Mo–O": 2.12}, "neighbours": {"Li1": "6 O (2 at 2.06 and 4 at 2.22 Å) [LiO₆ octahedron, angles 87 to 93°]", "Li2": "4 O (1 at 1.92, 1 at 1.98 and 2 at 2.08 Å) [LiO₄, with angles of 73, 99, 115 and 138°]", "Mo": "6 O (2 at 2.12 and 4 at 2.14 Å) [MoO₆ octahedron, angles 85 to 95°]", "P": "4 O (1 at 1.50, 1 at 1.54 and 2 at 1.57 Å)", "O1": "1 P at 1.50 Å and 2 Li at 1.92 and 2.06 Å", "O2": "1 P at 1.54 Å, 1 Li at 1.98 Å and 1 Mo at 2.12 Å", "O3": "1 P at 1.57 Å, 2 Li at 2.08 and 2.22 Å and 1 Mo at 2.14 Å"}, "shortest_distances_of_other_pairs_Å": {"Li–Li": 3.08, "Li–Mo": 3.08}, "lowest_mixture_of_other_formulas": [{"formula": "Li3PO4", "space_group": "Pmn2_1", "share_of_atoms": 0.571, "formation_energy_eV_per_atom": -2.662, "structure_is_from": "the Materials Project"}, {"formula": "MoPO4", "space_group": "Cmcm", "share_of_atoms": 0.429, "formation_energy_eV_per_atom": -2.339, "structure_is_by_analogy": true}], "energy_above_that_mixture_meV_per_atom": 11}, "notes_on_the_results": {"notes": ["Through its 6 O, Li1 shares edges with 2 Mo, and corners with 6 Li (Li–O–Li 101 to 103°) and 6 P. Through its 4 O, Li2 shares an edge with 1 P, and corners with 3 Li (Li–O–Li 101 to 103°), 3 Mo and 2 P. Through its 6 O, Mo shares edges with 2 Li, and corners with 6 Li and 6 P. Through its 4 O, P shares an edge with 1 Li, and corners with 5 Li and 3 Mo.", "Another structure of this formula, one from the Materials Project in space group P2_1/c, lies 5 meV per atom above the crystal, which counts as a tie, and has nearly the same volume.", "Occupations of the d shells' natural orbitals, out of 1 for each spin, with U = 2.7 eV on Mo: Mo, majority 0.99 × 3, 0.27 × 2 and minority 0.24, 0.23, 0.10, 0.09, 0.06."]}, "run_times": {"relaxation_and_ground_state": ["The learned potential PET-MAD, first guess at the structure, which DFT may not use (14 atoms): 14 s on 4 vCPUs (AMD EPYC).", "r²SCAN+U single point, 10 runs: from 10 s (14 atoms, 48 k-points, light settings) to 27 s (28 atoms, 25 k-points, spin-polarised, light settings) on 4 vCPUs (Intel Xeon), summing to 3.2 min.", "r²SCAN+U single point, 5 runs (spin-polarised): from 4 s (28 atoms, 24 k-points, light settings) to 20 s (28 atoms, 144 k-points) on 16 vCPUs (AMD EPYC), summing to 42 s.", "r²SCAN+U relaxation (14 atoms, 60 k-points, spin-polarised, 7 steps): 7 s on 16 vCPUs (AMD EPYC).", "r²SCAN+U single point with band energies, 3 runs (28 atoms, 144 k-points, spin-polarised): from 25 s (bands at 170 k-points) to 46 s (bands at 15 k-points) on 16 vCPUs, summing to 1.9 min.", "Together these used 58 vCPU-minutes."]}}